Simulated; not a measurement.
{"formula": "Ca4Au", "space_group": "Fdd2", "property": "orbital make-up of the electronic states", "method": {"name": "r²SCAN, with Löwdin's projections of the states", "program": "our DFT code", "known_error": "In our tests on 61 crystals, our DFT code and VASP agreed within 0.05 eV on a centre and 1 point on a share nine times in ten, but another choice of orbitals often changes a share by 10 to 60% of itself, and typically moves a centre by 0.1 eV, or by 0.3 for an early metal's d and 0.7 for a metal's p."}, "notes": ["Our DFT code projects the states on free atoms' orbitals, made orthogonal by Löwdin's method, and our own script averages over energy, so counts and shares are approximate.", "A shell's centre is the mean energy of the middle 80% of its filled states, over all its element's atoms, and its marks are the means around their 10% and 90% points. Its count includes its share of the bonds, so a formally empty shell has one too.", "Energies are from the Fermi level, and states are counted down to −12 eV. A shell may have gaps between its marks, so its centre is a mean and needn't be a level. Weight in a distant band can pull a mark far out, and the centre too.", "Densities of states are of both spins, and are converged to about 5%, except beside narrow peaks and in dips. Those at the Fermi level are averaged over about 0.1 eV, so beside a steep edge they take in its tail.", "The empty d shell of Ca is projected on for the shares, and not for the counts.", "The d shell of Ca is wide enough to take in part of the neighbours' states, so its weight at the Fermi level can be too high.", "These states are calculated without spin–orbit coupling, which would split Au 5d."], "caution": "Some of these results are doubtful; see the notes after them.", "structure": {"cell": {"a": 13.427, "b": 14.128, "c": 8.104}, "sites": [["Ca", "16b", 0.1221, 0.1661, 0], ["Ca", "16b", 0.1252, 0.1682, 0.496], ["Au", "8a", 0, 0, 0.5029]], "relaxed_in": "r²SCAN", "starting_structure": "a calculated one from the Alexandria database"}, "values": {"filled_shells": {"Au 5d": {"electrons_per_atom": 9.9, "centre_eV": -5.17, "lower_mark_eV": -5.3, "upper_mark_eV": -5.1}}, "states_at_the_fermi_level_per_eV_per_atom": 0.73, "mean_states_per_eV_per_atom_in_ranges_from_the_fermi_level": {"−1.5 to 0 eV": 0.6, "−0.3 to 0 eV": 0.73, "0 to 0.3 eV": 0.9, "0 to 1.5 eV": 1.12}, "shares_at_the_fermi_level_percent": {"Ca 3d": 57, "Au 5d": 1, "the rest": 43}, "states_at_the_fermi_level_per_eV_per_atom_of_its_element": {"Ca 3d": 0.52, "Au 5d": 0.022}}, "ground_state": {"method": "r²SCAN", "program": "our DFT code", "energy_above_hull_meV_per_atom": 53, "magnetic_order": "none"}, "notes_on_the_results": {"notes": ["Within 1.5 eV of the Fermi level the density of states, per eV and atom and averaged over about 0.1 eV, is highest (1.48) at +1.20 eV. Within 1.5 eV of the Fermi level it is lowest (0.43) at −0.70 eV.", "The rest of the states lies in shells that aren't named, such as most elements' outer s, or in no orbital, as between the atoms. At the Fermi level it is so large that the named shells are a poor description. Most metals' empty p shells aren't projected on, so their neighbours' counts and shares take in part of that weight."]}, "run_times": {"this_property": ["Our DFT code, r²SCAN single point with density of states, 2 runs (10 atoms, 6×6×6 k-mesh, 11×11×11 k-mesh for the density of states): 50 to 53 s each on 16 vCPUs (AMD EPYC).", "Of these, the runs added for the analysis of the shells (methods run: r²SCAN) used 13 vCPU-minutes.", "Of these, the runs added for the analysis of the Fermi level (methods run: r²SCAN) used 14 vCPU-minutes.", "A calculation may also rest on runs that weren't added for it."]}}